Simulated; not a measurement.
{"series": "Core levels after adsorption of CFx on bare TiN(100)", "what_changes": "the number of F", "about": "These values are gathered from the members' own records, and the series may have further members that aren't given here. A pair of members is compared in the methods that have both. The methods disagree on it if two put it in opposite orders, each by more than any stated margin, and it's otherwise too close to tell if one is within that margin. Signs are counted likewise. A percentage is null where the mean size is within the margin. Agreement between methods doesn't show that they're right.", "quantities": [{"quantity": "C 1s binding energy from the Fermi level, in eV", "methods_and_checks": ["Plane-wave PAW DFT in VASP 6.6.1, as the difference of total energies with and without a core hole, corrected on a surface for the hole's periodic images. Each functional takes the same structure, which r²SCAN+rVV10 in our DFT code relaxed, mostly from a learned potential's proposal. Each element's binding energies are tied to one measured line, so the functionals' agreement on their size shows little, and it's their changes between members that test them. The runs have a frozen core, and on our test molecules r²SCAN's 2p shifts of Al, Si, P and S were on average 6 to 7% larger than all-electron PySCF's, by up to 0.6 eV, and some metals' were off by as large a share or more. A small shift whose initial- and final-state parts nearly cancel can be off by a larger one. A member with unlike atoms of an element gives the sort that its note names. Unless the quantity names an element, that atom can be of another element from one member to the next, as the one that binds comes first. Outside metals each face has its own zero, its vacuum level, so a change of binding energy between faces includes that of their potentials, and spectra wouldn't show it as it stands. Members can differ in their site and coverage, and their own records have the known errors."], "members": [{"member": "CF", "note": "1s of C in CF, bonded to F, and to N and 2 Ti of the surface; its sort is unchecked against measurements", "r²SCAN": 284.97, "RPBE": 284.92, "PBEsol": 285.12}, {"member": "CF2", "note": "1s of C in CF2, bonded to 2 F, and to N and Ti of the surface; its sort is unchecked against measurements", "r²SCAN": 288.11, "RPBE": 287.88, "PBEsol": 288.03}, {"member": "CF3", "note": "1s of C in CF3, bonded to 3 F, and to Ti of the surface; its sort is unchecked against measurements", "r²SCAN": 289.63, "RPBE": 289.36, "PBEsol": 289.48}], "agreement": {"margin": 0.1, "all methods": {"on_each_member's_sign": {"agree": 3, "disagree": 0}, "on_each_pair's_order": {"agree": 3, "disagree": 0}}, "RPBE against r²SCAN": {"on_each_member's_sign": {"agree": 3, "disagree": 0}, "on_each_pair's_order": {"agree": 3, "disagree": 0}, "mean_difference": -0.183, "mean_absolute_difference_as_percent_of_the_mean_size": 0.1, "mean_absolute_difference_in_changes_between_members_as_percent_of_their_mean_size": 4.7}, "PBEsol against r²SCAN": {"on_each_member's_sign": {"agree": 3, "disagree": 0}, "on_each_pair's_order": {"agree": 3, "disagree": 0}, "mean_difference": -0.0267, "mean_absolute_difference_as_percent_of_the_mean_size": 0.0, "mean_absolute_difference_in_changes_between_members_as_percent_of_their_mean_size": 6.4}}}, {"quantity": "F 1s binding energy from the Fermi level, in eV", "methods_and_checks": ["Plane-wave PAW DFT in VASP 6.6.1, as the difference of total energies with and without a core hole, corrected on a surface for the hole's periodic images. Each functional takes the same structure, which r²SCAN+rVV10 in our DFT code relaxed, mostly from a learned potential's proposal. Each element's binding energies are tied to one measured line, so the functionals' agreement on their size shows little, and it's their changes between members that test them. The runs have a frozen core, and on our test molecules r²SCAN's 2p shifts of Al, Si, P and S were on average 6 to 7% larger than all-electron PySCF's, by up to 0.6 eV, and some metals' were off by as large a share or more. A small shift whose initial- and final-state parts nearly cancel can be off by a larger one. A member with unlike atoms of an element gives the sort that its note names. Unless the quantity names an element, that atom can be of another element from one member to the next, as the one that binds comes first. Outside metals each face has its own zero, its vacuum level, so a change of binding energy between faces includes that of their potentials, and spectra wouldn't show it as it stands. Members can differ in their site and coverage, and their own records have the known errors."], "members": [{"member": "CF", "note": "1s of F in CF, bonded to C; its sort is unchecked against measurements", "r²SCAN": 685.53, "RPBE": 685.48, "PBEsol": 685.53}, {"member": "CF2", "note": "1s of F in CF2, bonded to C, and to Ti of the surface; its sort is unchecked against measurements", "r²SCAN": 686.44, "RPBE": 686.28, "PBEsol": 686.34}, {"member": "CF3", "note": "1s of F in CF3, bonded to C, and to Ti of the surface; its sort is unchecked against measurements", "r²SCAN": 686.36, "RPBE": 686.19, "PBEsol": 686.24}], "agreement": {"margin": 0.1, "all methods": {"on_each_member's_sign": {"agree": 3, "disagree": 0}, "on_each_pair's_order": {"agree": 2, "disagree": 0, "too_close_to_tell": 1}}, "RPBE against r²SCAN": {"on_each_member's_sign": {"agree": 3, "disagree": 0}, "on_each_pair's_order": {"agree": 2, "disagree": 0, "too_close_to_tell": 1}, "mean_difference": -0.127, "mean_absolute_difference_as_percent_of_the_mean_size": 0.0, "mean_absolute_difference_in_changes_between_members_as_percent_of_their_mean_size": 13.2}, "PBEsol against r²SCAN": {"on_each_member's_sign": {"agree": 3, "disagree": 0}, "on_each_pair's_order": {"agree": 2, "disagree": 0, "too_close_to_tell": 1}, "mean_difference": -0.0733, "mean_absolute_difference_as_percent_of_the_mean_size": 0.0, "mean_absolute_difference_in_changes_between_members_as_percent_of_their_mean_size": 13.2}}}, {"quantity": "shift from the substrate's own line, of a surface atom that the species has changed, in eV", "methods_and_checks": ["Plane-wave PAW DFT in VASP 6.6.1, as the difference of total energies with and without a core hole, corrected on a surface for the hole's periodic images. Each functional takes the same structure, which r²SCAN+rVV10 in our DFT code relaxed, mostly from a learned potential's proposal. Each element's binding energies are tied to one measured line, so the functionals' agreement on their size shows little, and it's their changes between members that test them. The runs have a frozen core, and on our test molecules r²SCAN's 2p shifts of Al, Si, P and S were on average 6 to 7% larger than all-electron PySCF's, by up to 0.6 eV, and some metals' were off by as large a share or more. A small shift whose initial- and final-state parts nearly cancel can be off by a larger one. A member with unlike atoms of an element gives the sort that its note names. Unless the quantity names an element, that atom can be of another element from one member to the next, as the one that binds comes first. Outside metals each face has its own zero, its vacuum level, so a change of binding energy between faces includes that of their potentials, and spectra wouldn't show it as it stands. Members can differ in their site and coverage, and their own records have the known errors."], "members": [{"member": "CF", "note": "2p3/2 of surface Ti bonded to 5 N, and to C of the species; its sort is unchecked against measurements", "r²SCAN": 0.12, "RPBE": 0.07, "PBEsol": 0.05}, {"member": "CF2", "note": "2p3/2 of surface Ti bonded to 5 N, and to C of the species; its sort is unchecked against measurements", "r²SCAN": 0.12, "RPBE": 0.06, "PBEsol": 0.03}, {"member": "CF3", "note": "2p3/2 of surface Ti bonded to 5 N, and to F of the species; its sort is unchecked against measurements", "r²SCAN": 0.25, "RPBE": 0.21, "PBEsol": 0.21}], "agreement": {"margin": 0.1, "all methods": {"on_each_member's_sign": {"agree": 1, "disagree": 0, "too_close_to_tell": 2}, "on_each_pair's_order": {"agree": 2, "disagree": 0, "too_close_to_tell": 1}}, "RPBE against r²SCAN": {"on_each_member's_sign": {"agree": 1, "disagree": 0, "too_close_to_tell": 2}, "on_each_pair's_order": {"agree": 2, "disagree": 0, "too_close_to_tell": 1}, "mean_difference": -0.05, "mean_absolute_difference_as_percent_of_the_mean_size": 30.6, "mean_absolute_difference_in_changes_between_members_as_percent_of_their_mean_size": null}, "PBEsol against r²SCAN": {"on_each_member's_sign": {"agree": 1, "disagree": 0, "too_close_to_tell": 2}, "on_each_pair's_order": {"agree": 2, "disagree": 0, "too_close_to_tell": 1}, "mean_difference": -0.0667, "mean_absolute_difference_as_percent_of_the_mean_size": 40.8, "mean_absolute_difference_in_changes_between_members_as_percent_of_their_mean_size": null}}}]}